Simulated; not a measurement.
{"formula": "TiPd2CuAu", "space_group": "P2_1/m", "property": "orbital make-up of the electronic states", "method": {"name": "r²SCAN, with Löwdin's projections of the states", "program": "our DFT code", "known_error": "In our tests on 61 crystals, our DFT code and VASP agreed within 0.05 eV on a centre and 1 point on a share nine times in ten, but another choice of orbitals often changes a share by 10 to 60% of itself, and typically moves a centre by 0.1 eV, or by 0.3 for an early metal's d and 0.7 for a metal's p."}, "notes": ["Our DFT code projects the states on free atoms' orbitals, made orthogonal by Löwdin's method, and our own script averages over energy, so counts and shares are approximate.", "A shell's centre is the mean energy of the middle 80% of its filled states, over all its element's atoms, and its marks are the means around their 10% and 90% points. Its count includes its share of the bonds, so a formally empty shell has one too.", "Energies are from the Fermi level, and states are counted down to −12 eV, or −17 for Ti 3d. A shell may have gaps between its marks, so its centre is a mean and needn't be a level. Weight in a distant band can pull a mark far out, and the centre too.", "Densities of states are of both spins, and are converged to about 5%, except beside narrow peaks and in dips. Those at the Fermi level are averaged over about 0.1 eV, so beside a steep edge they take in its tail.", "The rest of the states lies in shells that aren't named, such as most elements' outer s, or in no orbital, as between the atoms. Most metals' empty p shells aren't projected on, so their neighbours' counts and shares take in part of that weight.", "These states are calculated without spin–orbit coupling, which would split Au 5d."], "structure": {"cell": {"a": 6.198, "b": 3.834, "c": 6.241, "beta": 90.9}, "sites": [["Ti", "2e", 0.2302, 0.25, 0.2517], ["Pd", "2e", 0.046, 0.25, 0.8561], ["Pd", "2e", 0.8482, 0.25, 0.4514], ["Cu", "2e", 0.6517, 0.25, 0.0515], ["Au", "2e", 0.4567, 0.25, 0.6735]], "relaxed_in": "r²SCAN", "starting_structure": "a calculated one from the Alexandria database"}, "values": {"filled_shells": {"Ti 3d": {"electrons_per_atom": 2.8, "centre_eV": -2.21, "lower_mark_eV": -5.3, "upper_mark_eV": -0.2}, "Pd 4d": {"electrons_per_atom": 9.3, "centre_eV": -3.14, "lower_mark_eV": -5.1, "upper_mark_eV": -1.3}, "Cu 3d": {"electrons_per_atom": 9.7, "centre_eV": -2.61, "lower_mark_eV": -4.2, "upper_mark_eV": -1.6}, "Au 5d": {"electrons_per_atom": 9.6, "centre_eV": -4.96, "lower_mark_eV": -6.1, "upper_mark_eV": -2.5}}, "states_at_the_fermi_level_per_eV_per_atom": 0.59, "mean_states_per_eV_per_atom_in_ranges_from_the_fermi_level": {"−1.5 to 0 eV": 0.77, "−0.3 to 0 eV": 0.58, "0 to 0.3 eV": 0.48, "0 to 1.5 eV": 0.7}, "shares_at_the_fermi_level_percent": {"Ti 3d": 46, "Pd 4d": 16, "Cu 3d": 4, "Au 5d": 3, "the rest": 31}, "states_at_the_fermi_level_per_eV_per_atom_of_its_element": {"Ti 3d": 1.37, "Pd 4d": 0.24, "Cu 3d": 0.1, "Au 5d": 0.092}}, "ground_state": {"method": "r²SCAN", "program": "our DFT code", "energy_above_hull_meV_per_atom": 47, "magnetic_order": "none"}, "notes_on_the_results": {"notes": ["Within 1.5 eV of the Fermi level the density of states, per eV and atom and averaged over about 0.1 eV, is highest (1.64) at +1.25 eV. Within 1.5 eV of the Fermi level it is lowest (0.24) at +0.80 eV."]}, "run_times": {"this_property": ["Our DFT code, r²SCAN single point with density of states (10 atoms, 324 k-points, 2,057-point k-mesh for the density of states): 36 s on 16 vCPUs (AMD EPYC)."]}}